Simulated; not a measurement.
{"formula": "Y3Mg2Cu3", "space_group": "P6_3/mcm", "property": "magnetic ground state among collinear orders", "method": {"name": "r²SCAN", "program": "dft", "known_error": "On metals with no moment on V to Ni or in an f shell in our tests, it told rightly whether a magnet has a net moment or is an antiferromagnet in 4 of 7, gave moments to 7 of 18 that have no magnetic order, and made weak magnets' moments several times too large. Its competing phases and elements may have used any of our builds. Put on one zero, their energies agreed within 0.13 meV per atom in nine of ten, but about one magnetic run in fifty ended in another state."}, "notes": ["The polarisation is averaged over about 0.1 eV."], "caution": "Some of these results are doubtful; see the notes after them.", "values": {"magnetic_order": "ferromagnetic", "kind_of_order_is_decided_in_this_method": false, "net_moment_μB_per_formula_unit": 0.31, "magnetisation_T": 0.021, "spin_polarisation_at_fermi_level_percent": 2, "list_of_orders": [{"order": "parallel spins", "energy_meV_per_magnetic_atom": -3.1}, {"order": "no moments", "energy_meV_per_magnetic_atom": 0}]}, "structure": {"cell": {"a": 8.324, "c": 5.671}, "sites": [["Y", "6g", 0.267, 0, 0.25], ["Mg", "4d", "1/3", "2/3", 0], ["Cu", "6g", 0.6051, 0, 0.25]], "relaxed_in": "r²SCAN", "starting_structure": "a calculated one from the Alexandria database"}, "ground_state": {"method": "r²SCAN", "program": "dft", "energy_above_hull_meV_per_atom": 30}, "notes_on_the_results": {"notes": ["By their coarse meshes of k-points, the list's energies can be several meV off.", "The magnetic order is undecided, since the lowest states are too close to rank with confidence. One of them has no moments, and the values are for another. The moment lies between the atoms. DFT often gives a metal weak moments that the real one lacks, so this one's may not be real.", "No state is clearly lower than this one, of those found from eight collinear starts. The list's distances and energies, per Y, are from rougher runs with fewer k-points, on the structure relaxed from parallel spins. With the full k-points, and relaxed only where that promised a gain, the best other state lies 3.5 meV per Y higher. Most of the moment lies outside the spheres of the atoms that count as magnetic, so these energies aren't couplings between those atoms' spins. One rougher run, whose opposed spins are slight within the atomic spheres, ended 0.1 meV per Y above parallel spins, and isn't counted among the other states."]}}